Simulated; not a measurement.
{"formula": "SrBe2AsP", "space_group": "I4mm", "property": "relaxed structure and formation energy", "method": {"name": "r²SCAN", "program": "dft", "known_error": "On compounds other than oxides and halides in our tests, it missed measured formation enthalpies by 0.06 eV per atom and volumes by 1.6% on average. Its competing phases and elements may have used any of our builds. Put on one zero, their energies agreed within 0.13 meV per atom in nine of ten, but about one magnetic run in fifty ended in another state."}, "notes": ["A learned potential took the relaxation's first steps, and DFT finished it. No distortion of lower symmetry was looked for, except any that an order of spins or orbitals brings, so the crystal may be unstable against one.", "The hull is built from a list of measured and predicted phases of these elements, in the same method. Most of those were relaxed by a learned potential and then loosely by DFT, which in a few left the potential's cell as it was.", "Our list of phases has no other structure of this formula, so none was compared."], "values": {"formation_energy_eV_per_atom": -0.783, "energy_above_hull_meV_per_atom": 4, "cohesive_energy_eV_per_atom": 3.91, "band_gap_eV": 0.94, "gap_is_direct": false, "least_direct_gap_eV": 1.07, "density_g_per_cm3": 3.98, "volume_Å3_per_atom": 17.65, "magnetic_order": "none", "dimensions_of_bonding": 3, "is_polar": true, "nearest_neighbours_Å": {"Be–P": 2.24, "Be–As": 2.31, "Sr–P": 3.21}, "neighbours": {"Sr": "4 P at 3.21 Å and 4 As at 3.25 Å [SrP₄As₄ cube]", "Be": "2 P at 2.24 Å and 2 As at 2.31 Å [BeP₂As₂ tetrahedron]", "As": "4 Be at 2.31 Å and 4 Sr at 3.25 Å", "P": "4 Be at 2.24 Å and 4 Sr at 3.21 Å"}, "shortest_distances_of_other_pairs_Å": {"Be–Be": 2.64, "Sr–Be": 3.6, "Sr–Sr": 3.73}, "lowest_mixture_of_other_formulas": [{"formula": "SrBe2As2", "space_group": "I4/mmm", "share_of_atoms": 0.5, "formation_energy_eV_per_atom": -0.738, "structure_is_from": "OQMD"}, {"formula": "SrBe2P2", "space_group": "I4/mmm", "share_of_atoms": 0.5, "formation_energy_eV_per_atom": -0.837, "structure_is_from": "OQMD"}], "energy_above_that_mixture_meV_per_atom": 4}, "structure": {"cell": {"a": 3.732, "c": 12.677}, "sites": [["Sr", "2a", 0, 0, 0], ["Be", "4b", 0, 0.5, 0.2431], ["As", "2a", 0, 0, 0.3499], ["P", "2a", 0, 0, 0.6447]], "relaxed_in": "r²SCAN", "before_relaxation": {"source": "a calculated one from the Open Quantum Materials Database", "space_group": "I4mm", "cell": {"a": 3.737, "c": 12.694}, "sites": [["Sr", "2a", 0, 0, 0], ["Be", "4b", 0, 0.5, 0.2422], ["As", "2a", 0, 0, 0.3498], ["P", "2a", 0, 0, 0.6439]]}}, "notes_on_the_results": {"notes": ["Through its 4 As and 4 P, Sr shares faces with 4 Sr, edges with 4 Sr and 8 Be, and corners with 16 Be. Through its 2 As and 2 P, Be shares edges with 4 Sr and 4 Be, and corners with 8 Sr and 4 Be (Be–P/As–Be 108 to 112°).", "The formation energy is relative to fcc Sr (ferromagnetic in r²SCAN, unlike the real metal; the moments lower that metal by about 8 meV per Sr atom), hcp Be, black As (not its usual form) and black P (measured enthalpies usually start from red P or else from white P, which lies higher).", "No moments survive from a start with parallel spins.", "The band gap is indirect, from Γ to the zone-boundary point k = (0, 0, 1). The least direct gap lies at Γ. Here k is in the reciprocal axes of the conventional cell.", "At its size, the gap in r²SCAN is typically 20 to 40% too narrow, by our tests, and can be under half the real one."]}, "run_times": {"relaxation_and_ground_state": ["The learned potential PET-MAD, first guess at the structure, which DFT may not use (5 atoms): 12 s on 4 vCPUs (AMD EPYC).", "r²SCAN single point, 2 runs (5 atoms): 5 s (100 k-points, spin-polarised) and 6 s (400 k-points) on 4 vCPUs (Intel Xeon).", "r²SCAN relaxation (5 atoms, 243 k-points, 6 steps): 9 s on 4 vCPUs (Intel Xeon).", "r²SCAN single point with band energies, 2 runs (5 atoms, 243 k-points): 5 s (bands at 6 k-points) and 10 s (bands at 128 k-points) on 4 vCPUs (Intel Xeon).", "Together these used 3.1 vCPU-minutes."]}}